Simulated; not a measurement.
{"formula": "Y6FePd2", "space_group": "P2_1/c", "property": "magnetic ground state among collinear orders", "method": {"name": "r²SCAN", "program": "dft", "known_error": "On metals of V to Ni other than oxides and halides in our tests, it told rightly whether a magnet has a net moment or is an antiferromagnet in 82 of 96, made strong magnets' net moments 14% too large on average, and gave moments to 13 of 22 that have no magnetic order. Its competing phases and elements may have used any of our builds. Put on one zero, their energies agreed within 0.13 meV per atom in nine of ten, but about one magnetic run in fifty ended in another state."}, "notes": ["The moments are spins alone, and a site's is that within a sphere whose radius is about 0.4 of its atom's shortest bond.", "A label such as Y1 counts that element's sites, in the structure's order.", "r²SCAN puts the magnetic metals Cr, Fe and Co too low in energy beside many of their compounds, so one that has been made can seem unstable, most of all where that element is among its competing phases.", "Plain r²SCAN's moments in the antiferromagnetic metals that we tested were about right where the measured ones are large, but 1 to 2 μB too high where those are about 2 μB or less. Plain r²SCAN also gives moments, small or large, to many metals that have no magnetic order."], "caution": "Some of these results are doubtful; see the notes after them.", "structure": {"cell": {"a": 6.561, "b": 7.32, "c": 11.643, "beta": 122.26}, "sites": [["Y", "4e", 0.1078, 0.1812, 0.4354], ["Y", "4e", 0.2724, 0.6736, 0.4333], ["Y", "4e", 0.3965, 0.0372, 0.2497], ["Fe", "2a", 0, 0, 0], ["Pd", "4e", 0.1834, 0.118, 0.7392]], "relaxed_in": "r²SCAN", "starting_structure": "a calculated one from the Alexandria database"}, "values": {"magnetic_order": "antiferromagnetic", "kind_of_order_is_decided_in_this_method": true, "net_moment_μB_per_formula_unit": 0.0, "site_moments_μB": {"Y1": [0.08, -0.08], "Y2": [0.1, -0.1, 0.07, -0.07], "Y3": [0.08, -0.08], "Fe": [1.29, -1.29]}, "list_of_orders": [{"order": "the ground state's order (spins opposed in none of the Fe–Fe pairs at 6.56 Å, half at 6.88 Å and all at 7.32 Å)", "energy_meV_per_magnetic_atom": -7.0}, {"order": "spins opposed in none of the Fe–Fe pairs at 6.56 Å, all at 6.88 Å and none at 7.32 Å", "energy_meV_per_magnetic_atom": -1.3}, {"order": "parallel spins on Fe", "energy_meV_per_magnetic_atom": 0}, {"order": "spins opposed in none of the Fe–Fe pairs at 6.56 Å, half at 6.88 Å and none at 7.32 Å", "energy_meV_per_magnetic_atom": 0.2}, {"order": "spins opposed in all of the Fe–Fe pairs at 6.56 Å, half at 6.88 Å and all at 7.32 Å", "energy_meV_per_magnetic_atom": 3.1}]}, "ground_state": {"method": "r²SCAN", "program": "dft", "energy_above_hull_meV_per_atom": 125}, "notes_on_the_results": {"notes": ["By their coarse meshes of k-points, the list's energies can be several meV off.", "Spins are parallel out to 6.56 Å, and opposed in half of the Fe–Fe pairs at 6.88 Å and in half at 7.04 Å. The spins form (010) layers 3.7 Å apart, two up and two down.", "This is the lowest state found from 15 collinear starts. The list's distances and energies, per Fe, are from rougher runs with fewer k-points, on the structure relaxed from parallel spins. With the full k-points, and relaxed only where that promised a gain, this state lies 7.8 meV per Fe below the state whose large Fe spins are parallel. Relaxing this order promised next to no gain, so its structure is the one to which the parallel start relaxed. The list leaves out further states, from +4.0 up."]}}